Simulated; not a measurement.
{"material": "amorphous Ge₃₀Se₄₂Te₂₈", "nominal_atomic_percent": {"Ge": 30.0, "Se": 42.0, "Te": 28.0}, "how_its_cells_were_made": "A learned potential (a NEP) cooled 6 melts of about 100 atoms (starting temperature 1200 K) at 0.7 K/ps, under 0.3 GPa, and another, PET-MAD, annealed them. VASP, in r²SCAN+rVV10 without spin, then relaxed each glass's atoms and volume at 0 K. The melts were cooled under a load, which was chosen to bring six trial glasses near their measured densities. So fast a quench leaves more disorder than a real glass has, and the composition may really crystallise or unmix.", "cell": "Number 3 of 6. One cell's values scatter about the glass's.", "atoms_in_the_cell": {"Ge": 30, "Se": 42, "Te": 28}, "structure": {"method": "A learned potential's quench, last relaxed in r²SCAN+rVV10 by our DFT code.", "cubic_cell_side_angstrom": 14.677, "positions_angstrom": {"Ge": [[7.75, 8.48, 11.65], [4.78, 9.68, 0.89], [10.32, 2.07, 2.2], [6.14, 0.86, 11.11], [8.25, 4.1, 1.36], [8.03, 9.89, 2.36], [8.96, 3.91, 4.88], [5.5, 12.56, 3.18], [1.34, 14.19, 7.26], [0.12, 14.42, 13.07], [0.27, 7.72, 8.58], [3.85, 9.28, 4.83], [11.08, 9.33, 3.06], [10.91, 4.64, 8.49], [3.9, 7.83, 10.77], [7.65, 12.44, 11.06], [11.86, 6.8, 5.77], [3.02, 10.11, 10.73], [1.99, 2.06, 8.99], [2.01, 8.54, 13.58], [14.21, 10.72, 12.22], [2.09, 12.75, 0.5], [13.57, 1.26, 1.53], [9.25, 14.26, 11.57], [12.05, 13.22, 11.25], [4.35, 9.44, 7.77], [2.72, 0.34, 3.63], [4.55, 1.59, 6.57], [4.67, 4.31, 10.35], [7.54, 2.73, 8.13]], "Se": [[4.35, 14.29, 1.95], [14.22, 14.13, 10.82], [9.84, 2.4, 7.86], [6.48, 4.76, 14.67], [2.43, 14.49, 13.47], [7.96, 1.92, 2.37], [11.24, 2.81, 4.25], [10.87, 13.79, 13.23], [5.53, 13.32, 11.75], [6.55, 0.62, 8.78], [4.42, 2.29, 11.76], [8.22, 10.65, 12.52], [5.67, 7.48, 12.33], [9.15, 9.65, 4.47], [7.06, 4.46, 9.68], [7.95, 8.05, 9.34], [2.35, 9.94, 6.55], [6.44, 3.13, 6.06], [13.62, 1.62, 13.87], [3.7, 3.48, 8.12], [2.62, 13.34, 5.37], [8.12, 1.54, 12.22], [11.55, 0.06, 1.96], [2.76, 14.48, 9.14], [9.96, 9.69, 0.96], [0.77, 10.58, 10.17], [4.25, 7.18, 8.55], [14.28, 8.83, 13.63], [10.7, 14.29, 9.65], [5.92, 9.38, 5.99], [7.35, 12.11, 1.76], [10.41, 3.63, 0.39], [0.51, 1.75, 7.13], [3.1, 10.64, 13.01], [8.37, 5.61, 3.16], [3.68, 10.91, 3.04], [6.33, 8.29, 2.22], [4.67, 11.15, 9.4], [12.12, 10.83, 11.12], [14.21, 12.31, 14.11], [3.31, 7.11, 4.14], [3.0, 7.91, 0.93]], "Te": [[13.0, 2.99, 10.5], [9.48, 6.13, 6.6], [9.59, 9.88, 8.68], [13.01, 11.01, 3.57], [12.48, 7.33, 9.57], [6.19, 13.46, 5.55], [10.65, 12.48, 5.35], [12.55, 5.43, 11.82], [0.49, 14.07, 2.5], [12.45, 14.5, 6.1], [12.98, 4.53, 6.46], [13.9, 3.58, 2.68], [0.32, 9.39, 2.4], [1.01, 2.89, 11.25], [4.96, 4.03, 2.04], [2.97, 2.94, 0.49], [7.88, 11.98, 8.5], [8.65, 14.45, 4.97], [13.91, 12.68, 7.62], [0.89, 4.66, 0.69], [0.73, 7.29, 4.17], [12.03, 6.89, 3.18], [2.04, 6.52, 11.91], [12.99, 8.86, 6.95], [3.09, 2.73, 4.44], [9.79, 5.01, 11.37], [9.36, 7.08, 13.21], [0.75, 5.35, 7.31]]}}, "density": {"method": "The volume that VASP's r²SCAN+rVV10 gave after the learned potential's quench.", "known_error": "It was about 4% under the measured density in 32 chalcogenide glasses and films.", "g_per_cm3": 4.76}, "thermal_conductivity": {"method": "Calculated by the harmonic theory of Allen and Feldman, in r²SCAN+rVV10 without spin, by our plane-wave PAW DFT code. That relaxed the cell's atoms again at its volume, to 0.003 eV/Å, and found its force constants by perturbation theory, at 300 eV and Γ. They were interpolated to 4×4×4 wavevectors, with the long-ranged forces of the Born charges. A mode's diffusivity sums its couplings to the others by the heat flux, and we gave that sum's delta function a Gaussian's standard deviation of 0.35 meV, which is four spacings of the lower half of the modes. The modes have Bose–Einstein statistics, and the structure is frozen at every temperature. Anharmonicity, the long free paths of sound waves, any electrons' heat and a film's interfaces are left out.", "known_error": "It usually reads low, and it failed its check on changes. For about 35 chalcogenide glasses and films at room temperature, it gave a median of about 0.75 of the measured value, and 0.6 to 1.15 for eight in ten. Most bulk selenides read about 0.7, as did Ge₂Sb₂Te₅, the best-measured film, while one laboratory's films and two Te-rich glasses mostly read high. It followed the changes among bulk Ge–Ga–Se glasses, but among like tellurides it did worse than assuming none. Other temperatures are unchecked, and many such glasses soften or crystallise below 600 K.", "at_300_k_w_per_m_k": 0.126, "along_x_y_and_z_at_300_k_w_per_m_k": [0.168, 0.0953, 0.115], "by_temperature_w_per_m_k": {"100 K": 0.116, "150 K": 0.122, "200 K": 0.124, "250 K": 0.125, "300 K": 0.126, "400 K": 0.127, "500 K": 0.127, "600 K": 0.127}}, "dielectric_response": {"method": "Perturbation theory in r²SCAN+rVV10 by our DFT code, on one shifted k-point, with the ions' part from the harmonic modes at Γ. One soft mode can dominate that part in a cell.", "known_error": "These weren't checked against measurements, and defect levels in a quenched cell's gap can inflate them. In 99 chalcogenide cells the electronic constant was a median 6% above that of a method in VASP, and the static one 9%. In this cell, the program warned that the k-points may be too few for this response.", "electronic_dielectric_constant": 9.81, "static_dielectric_constant": 16.4, "mean_born_charges_e": {"Ge": 2.28, "Se": -1.51, "Te": -0.17}}, "run_times": ["r²SCAN+rVV10 relaxation, perturbation theory with a field and Allen–Feldman sums in our DFT code (100 atoms): 1,128 s on 16 vCPUs (AMD EPYC)."]}